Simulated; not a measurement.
{"material": "amorphous Al₄₈Hf₂₆Ba₁₆Si₁₀ oxide", "family": "amorphous high-κ oxides", "design": {"base": "Al", "second": "Hf", "second_percent": 26, "third": "Si", "third_percent": 10, "fourth": "Ba", "fourth_percent": 16, "nitrogen": 0}, "nominal_atomic_percent": {"Al": 18.46, "Ba": 6.15, "Hf": 10.0, "O": 61.54, "Si": 3.85}, "method": "One cell of this glass, which learned potentials quenched from the melt and DFT then relaxed. One cell's values scatter about the glass's. Springs kept the hot anions from pairing. So fast a quench leaves more disorder than a real glass has, and the composition may really crystallise or unmix. VASP then calculated the cells in r²SCAN+rVV10 at one k-point, without spin. A cell counts as relaxed if no force is over 0.15 eV/Å. A learned potential proposes how the ions follow a strain or a field, and directions in which it slides are pinned. That can leave one cell's modulus a fifth too high. The moduli are Voigt's averages, an upper bound. Neighbours are counted within 1.32 times the cation's usual distance to its three nearest anions, and their means are over the cations. The mean bond length averages each kind of bond's median. The formation energy is from the elements' crystals and molecules, whose runs had their own cutoff and k-meshes, with no correction. The electrons' responses are plain r²SCAN's. The spectrum is of independent electrons on a finer mesh, with the empty bands raised by HSE06's shift. Tauc's line is fitted where α is 30,000 to 200,000 per cm, and no gap is given where it ends well below the cells' lowest transitions. The index is at 633 nm, from ε∞ in a finite field, with that spectrum's dispersion.", "check_against_measurements": {"summary": "Against measurements on dense films and bulk glasses of oxides and oxynitrides, this method's mean error, and its root-mean-square error in a change, were: density 1% low and 5% (45 cases); Young's modulus 18% low and 21% (29 cases); index 1% high and 3% (34 cases); dielectric constant κ 3% low and 37% (76 cases); Tauc gap 13% low and 23% (31 cases, and 1 with no value). Over amorphous materials of all sorts, they were 1% high and 2% for 50 bond lengths, and 1% high and 13% for 53 coordination numbers. No formation energy or thermal conductivity was compared.", "properties": {"density": {"bar": "met", "least_change_taken_as_resolved": "12%"}, "Young's modulus": {"bar": "missed, with an error in a change of 21% (23% among films), against a bar of 11% and 64% for predicting no change", "least_change_taken_as_resolved": "26%"}, "refractive index": {"bar": "missed, with an error in a change of 4.1% among films, against a bar of 3.5% and 19% for predicting no change", "least_change_taken_as_resolved": "7%"}, "dielectric constant κ": {"bar": "missed, with an error in a change of 37% (45% among films), against a bar of 15% and 90% for predicting no change", "least_change_taken_as_resolved": "57%"}, "Tauc gap": {"bar": "missed, with an error in a change of 23%, against a bar of 9% and 39% for predicting no change", "least_change_taken_as_resolved": "26%"}, "mean bond length": {"bar": "missed, with an error in a change of 2.7% among films, against a bar of 2% and 22% for predicting no change", "least_change_taken_as_resolved": "4%"}, "mean coordination number": {"bar": "missed, with an error in a change of 13% (15% among films), against a bar of 10% and 69% for predicting no change", "least_change_taken_as_resolved": "17%"}}}, "atoms_in_the_cell": {"Al": 18, "Ba": 6, "Hf": 10, "O": 61, "Si": 4}, "density_g_per_cm3": 5.615, "youngs_modulus_gpa": 114.001, "mean_coordination": 5.711, "mean_bond_length_angstrom": 2.141, "formation_energy_ev_per_atom": -3.384, "static_dielectric_constant": 14.159, "refractive_index": 1.828, "tauc_gap_ev": 5.73, "bulk_modulus_gpa": 105.078, "shear_modulus_gpa": 43.209, "electronic_dielectric_constant": 3.271, "hse06_gap_between_levels_at_gamma_ev": 5.515, "failures": [], "structure_from_the_learned_potential": {"cubic_cell_side_angstrom": 10.739, "positions_angstrom": {"Al": [[5.513, 5.949, 10.461], [8.242, 9.536, 3.105], [5.976, 8.53, 1.822], [10.68, 7.583, 9.948], [3.32, 10.563, 8.713], [7.788, 4.957, 3.757], [3.888, 3.129, 9.37], [4.222, 9.028, 10.623], [8.59, 1.491, 6.281], [10.246, 4.125, 5.38], [9.848, 9.281, 5.595], [9.208, 4.838, 0.661], [7.391, 9.821, 10.19], [7.834, 7.141, 0.455], [0.658, 10.581, 3.534], [10.709, 10.124, 8.001], [2.643, 6.638, 10.225], [5.908, 2.729, 4.843]], "Ba": [[0.239, 6.62, 2.688], [0.553, 0.161, 0.339], [2.473, 1.785, 6.086], [4.413, 1.408, 1.332], [3.847, 5.259, 3.328], [2.51, 8.152, 6.263]], "Hf": [[9.509, 6.468, 7.123], [6.031, 1.277, 7.865], [4.558, 5.122, 7.015], [8.526, 1.833, 3.164], [7.131, 4.117, 8.988], [5.505, 10.582, 4.823], [6.154, 8.209, 7.981], [10.121, 2.917, 8.585], [1.542, 5.088, 7.641], [6.776, 7.549, 5.097]], "O": [[6.184, 6.878, 1.18], [8.82, 4.771, 8.108], [5.176, 7.02, 6.351], [0.309, 3.355, 6.844], [6.277, 9.276, 6.164], [4.4, 9.102, 8.67], [7.907, 8.689, 1.572], [3.713, 9.762, 4.267], [4.855, 1.623, 3.981], [9.361, 2.427, 4.998], [0.186, 4.5, 0.962], [6.615, 2.136, 9.814], [2.835, 6.344, 8.498], [6.827, 10.285, 8.557], [2.613, 5.242, 0.524], [5.731, 3.423, 7.732], [7.182, 3.307, 3.817], [7.327, 2.119, 1.558], [1.269, 1.468, 3.8], [9.559, 6.743, 0.346], [2.626, 2.699, 10.522], [6.215, 8.841, 3.556], [6.431, 6.035, 3.9], [0.656, 9.528, 4.867], [8.46, 0.399, 10.693], [5.923, 6.014, 8.637], [0.135, 6.433, 8.617], [2.837, 5.47, 6.043], [4.951, 4.054, 5.362], [1.795, 9.822, 2.429], [0.884, 3.984, 9.428], [4.599, 0.474, 6.613], [2.605, 7.476, 3.513], [1.832, 10.308, 7.778], [0.597, 4.058, 3.986], [4.148, 8.845, 1.814], [1.424, 7.702, 0.096], [5.033, 4.227, 10.266], [4.235, 1.402, 8.916], [8.727, 5.122, 2.325], [7.37, 0.255, 3.691], [8.881, 3.152, 10.394], [7.419, 8.094, 9.71], [8.707, 8.478, 4.488], [7.736, 7.337, 6.892], [9.724, 10.579, 2.92], [0.294, 5.737, 6.079], [10.254, 9.215, 9.474], [9.496, 0.004, 6.536], [7.534, 5.348, 10.598], [10.214, 2.31, 2.188], [5.848, 9.748, 0.409], [4.25, 7.249, 10.5], [2.042, 3.201, 1.999], [10.359, 8.404, 6.994], [8.243, 2.237, 7.834], [6.809, 1.489, 5.871], [10.678, 1.081, 8.73], [3.16, 3.764, 7.902], [8.811, 5.225, 5.191], [3.061, 10.329, 10.464]], "Si": [[0.808, 2.816, 2.971], [3.043, 8.939, 3.015], [1.64, 3.94, 0.372], [7.859, 1.883, 0.077]]}}, "structure_relaxed_by_dft": {"cubic_cell_side_angstrom": 10.735, "positions_angstrom": {"Al": [[5.51, 5.939, 10.466], [8.219, 9.521, 3.122], [5.98, 8.514, 1.819], [10.684, 7.583, 9.948], [3.325, 10.571, 8.702], [7.761, 4.953, 3.75], [3.879, 3.123, 9.365], [4.23, 9.03, 10.615], [8.573, 1.505, 6.281], [10.229, 4.135, 5.37], [9.841, 9.289, 5.589], [9.208, 4.826, 0.666], [7.416, 9.804, 10.18], [7.842, 7.128, 0.46], [0.654, 10.574, 3.528], [10.687, 10.117, 7.999], [2.66, 6.635, 10.202], [5.901, 2.728, 4.847]], "Ba": [[0.23, 6.613, 2.725], [0.589, 0.186, 0.317], [2.471, 1.785, 6.068], [4.426, 1.418, 1.333], [3.827, 5.243, 3.368], [2.539, 8.162, 6.273]], "Hf": [[9.504, 6.48, 7.119], [6.035, 1.277, 7.877], [4.559, 5.118, 7.034], [8.523, 1.818, 3.167], [7.132, 4.12, 8.981], [5.499, 10.574, 4.83], [6.158, 8.21, 7.985], [10.111, 2.933, 8.579], [1.539, 5.088, 7.613], [6.773, 7.54, 5.106]], "O": [[6.189, 6.861, 1.176], [8.833, 4.782, 8.107], [5.171, 7.012, 6.356], [0.299, 3.37, 6.834], [6.259, 9.262, 6.162], [4.398, 9.107, 8.665], [7.912, 8.671, 1.578], [3.713, 9.755, 4.264], [4.843, 1.62, 3.994], [9.344, 2.446, 4.999], [0.189, 4.495, 0.964], [6.618, 2.132, 9.811], [2.867, 6.32, 8.478], [6.843, 10.27, 8.548], [2.629, 5.24, 0.503], [5.725, 3.421, 7.733], [7.173, 3.298, 3.816], [7.32, 2.108, 1.566], [1.263, 1.466, 3.781], [9.569, 6.733, 0.343], [2.607, 2.683, 10.507], [6.231, 8.844, 3.55], [6.407, 6.035, 3.897], [0.664, 9.542, 4.88], [8.466, 0.396, 10.694], [5.928, 6.0, 8.636], [0.156, 6.45, 8.601], [2.835, 5.458, 6.029], [4.957, 4.056, 5.377], [1.784, 9.803, 2.422], [0.88, 3.997, 9.421], [4.589, 0.467, 6.629], [2.607, 7.468, 3.521], [1.818, 10.315, 7.789], [0.585, 4.06, 3.975], [4.157, 8.839, 1.812], [1.448, 7.707, 0.073], [5.033, 4.215, 10.252], [4.244, 1.407, 8.921], [8.718, 5.107, 2.329], [7.373, 0.252, 3.731], [8.883, 3.148, 10.393], [7.425, 8.075, 9.707], [8.709, 8.458, 4.494], [7.728, 7.342, 6.901], [9.707, 10.572, 2.932], [0.28, 5.741, 6.057], [10.234, 9.211, 9.479], [9.471, 0.013, 6.525], [7.547, 5.337, 10.596], [10.2, 2.309, 2.171], [5.864, 9.731, 0.401], [4.266, 7.252, 10.473], [2.05, 3.213, 1.999], [10.342, 8.421, 7.001], [8.227, 2.269, 7.829], [6.792, 1.494, 5.885], [10.636, 1.086, 8.709], [3.152, 3.752, 7.895], [8.781, 5.234, 5.187], [3.077, 10.342, 10.461]], "Si": [[0.803, 2.818, 2.955], [3.041, 8.932, 3.008], [1.643, 3.944, 0.365], [7.86, 1.878, 0.083]]}}, "run_times": ["melt and quench on the learned potential PET-MAD-S 1.6 (with VASP's single points, to correct its pressure), 6 runs (99 to 103 atoms): 5,740 to 7,279 s each on 4 vCPUs (AMD EPYC).", "r²SCAN+rVV10 relaxation in VASP, 6 runs (99 to 103 atoms): 324 to 1,010 s each on 16 vCPUs (AMD EPYC, Intel Xeon).", "r²SCAN response to a field in VASP, 4 runs (99 to 103 atoms): 653 to 1,092 s each on 16 vCPUs (AMD EPYC, Intel Xeon).", "r²SCAN+rVV10 force constants in VASP, 4 runs (99 to 103 atoms): 361 to 1,007 s each on 16 vCPUs (AMD EPYC, Intel Xeon).", "r²SCAN+rVV10 elastic constants in VASP, 5 runs (99 to 103 atoms): 881 to 1,085 s each on 16 vCPUs (AMD EPYC, Intel Xeon).", "HSE06 levels in VASP, 4 runs (99 to 103 atoms): 228 to 285 s each on 16 vCPUs (AMD EPYC, Intel Xeon).", "r²SCAN optical spectrum in VASP, 4 runs (99 to 103 atoms): 402 to 771 s each on 16 vCPUs (AMD EPYC, Intel Xeon).", "r²SCAN+rVV10 elastic constants in VASP, with no result: 1,100 s on 16 vCPUs (AMD EPYC)."]}